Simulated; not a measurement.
{"formula": "Mn2P3O10", "space_group": "P2_1/m", "property": "lattice thermal conductivity", "of": {"temperature_K": 300}, "method": {"name": "harmonic phonons by finite displacements in r²SCAN+U", "program": "Our DFT code for the forces and phonopy 4.13 for the interpolation, with our own scripts for the force constants and sums", "known_error": "In our tests of r²SCAN, 11 of 136 crystals with a measured structure had an imaginary mode, and in 7 crystals whose lowest mode was at 20i to 73i cm⁻¹, VASP's lay within 9 cm⁻¹ of it."}, "notes": ["r²SCAN can invent an imaginary mode in a magnetic metal: in our test it gave a stable ferromagnet (hcp Co) a large one, in two programs.", "The k-points can move a metal's low modes far: in our tests a denser mesh raised one by half in one metal, and made a large imaginary one real in another.", "The remaining notes are on the crystal's structure and ground state.", "In our tests on oxides, the gap in r²SCAN with a U missed measured ones by 0.5 eV on average, and was about as often too wide as too narrow.", "r²SCAN+U can choose the wrong magnetic order, or give one to a crystal that really has none."], "caution": "Some of these results are doubtful; see the notes after them.", "values": {"conductivity_W_per_m_K": null}, "structure": {"cell": {"a": 4.711, "b": 8.505, "c": 9.026, "beta": 100.19}, "sites": [["Mn", "4f", 0.053, 0.0606, 0.3254], ["P", "2e", 0.3366, 0.25, 0.822], ["P", "2e", 0.4897, 0.25, 0.1509], ["P", "2e", 0.5984, 0.25, 0.546], ["O", "2e", 0.2904, 0.25, 0.4553], ["O", "2e", 0.5415, 0.25, 0.9796], ["O", "2e", 0.5802, 0.25, 0.7198], ["O", "2e", 0.8112, 0.25, 0.2381], ["O", "4f", 0.1671, 0.1014, 0.7999], ["O", "4f", 0.2379, 0.6005, 0.4805], ["O", "4f", 0.343, 0.1, 0.1806]], "relaxed_in": "r²SCAN+U (U = 1.7 eV on Mn)", "starting_structure": "a calculated one from the Materials Project"}, "ground_state": {"method": "r²SCAN+U", "program": "our DFT code", "energy_above_hull_meV_per_atom": 30, "magnetic_order": "ferromagnetic", "kind_of_order_is_decided_in_this_method": false}, "notes_on_the_results": {"notes": ["No conductivity was calculated, since the Boltzmann equation needs every phonon to be real.", "With so small a gap the electrons are smeared by 0.15 eV, as a metal's are, which can put some of them across it.", "There are imaginary modes at 4 of the 8 wavevectors that were calculated. The lowest calculated mode is 151i cm⁻¹ at Γ. It has 80% of its kinetic energy on O and 17% on P. O moves furthest. So the crystal, as calculated, would distort at 0 K, unless zero-point motion prevents it. Heat can make such a structure stable, which harmonic phonons can't show.", "The remaining notes are on the crystal's structure and ground state.", "The magnetic order is undecided, since the lowest states are too close to rank with confidence."]}, "run_times": {"this_property": ["Our DFT code, r²SCAN+U single point, 223 runs (spin-polarised): from 58 s (30 atoms, 128 k-points) to 7.1 min (60 atoms, 64 k-points) on 16 vCPUs, summing to 10 h.", "phonopy, phonon spectrum and thermal properties from given force constants (30 atoms): 4 s on 4 vCPUs (AMD EPYC).", "phonopy, phonon density of states from given force constants (30 atoms): 2 s on 4 vCPUs (AMD EPYC).", "Together these used 164 vCPU-hours."]}}